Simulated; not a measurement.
{"formula": "Cu3Mn4ThO12", "space_group": "Im-3", "property": "band gap", "method": {"name": "HSE06, without phonons or spin–orbit coupling", "program": "dft", "known_error": "In our tests HSE06 and r²SCAN disagreed on which magnets are half-metals, as on Co₂MnSi and Co₂FeSi, and we have no test of one spin's gap against measurement."}, "notes": ["HSE06 exaggerates a metal's splitting of the spins, and can make a half-metal of one that really has no such gap, or no moments.", "The calculation keeps the crystal's symmetry, so it could miss a gap that needs orbitals or charges to order, or atoms to pair.", "The remaining notes are on the crystal's structure and ground state.", "r²SCAN binds monovalent Cu in oxides too weakly against divalent Cu and the metal, by about 0.1 eV for each Cu atom in our test against measurement. So it makes Cu₂O unstable against CuO and Cu, though the real one is stable.", "r²SCAN+U can choose the wrong magnetic order, or give one to a crystal that really has none."], "caution": "The crystal's structure or ground state is in some doubt; see the notes after the results.", "values": {"band_gap_eV": 0.0, "gap_of_one_spin_eV": 3.63, "sizes_of_the_largest_moments_within_atomic_spheres_μB": {"Mn": 3.15, "Cu": 0.72}}, "structure": {"cell": {"a": 7.362}, "sites": [["Cu", "6b", 0, 0.5, 0.5], ["Mn", "8c", 0.25, 0.25, 0.25], ["Th", "2a", 0, 0, 0], ["O", "24g", 0, 0.1765, 0.2986]], "relaxed_in": "r²SCAN+U (U = 1.7 eV on Mn)", "starting_structure": "a measured one from the Crystallography Open Database"}, "ground_state": {"method": "r²SCAN+U", "program": "dft", "energy_above_hull_meV_per_atom": 6, "band_gap_eV": 0.0, "band_gap_with_spin_orbit_eV": 0.0, "magnetic_order": "ferrimagnetic"}, "notes_on_the_results": {"notes": ["It is a half-metal in HSE06: the minority spin has a gap of 3.63 eV, with the Fermi level about 1.8 eV above the gap's lower edge.", "In r²SCAN+U it is a half-metal too.", "The remaining notes are on the crystal's structure and ground state.", "The Mn ions lie on a symmetry axis and, by a rough count from the net moment, may have their d level partly filled, and no run started from a Jahn–Teller distortion that alternates from ion to ion. So r²SCAN+U could have missed a gap that needs such a distortion, or an order of the orbitals or charges.", "The crystal comes out as a metal with its U, which suits insulators: a U favours moments, and an order of charges or orbitals that would open a gap can be missed."]}, "run_times": {"this_property": ["HSE06 single point with band energies (20 atoms, 5×5×5 k-mesh, bands at 4 k-points, spin-polarised): 5.0 min on 16 vCPUs (AMD EPYC).", "HSE06 single point with band energies (20 atoms, 5×5×5 k-mesh, bands at 4 k-points, spin-polarised): 4.1 min on 32 vCPUs (AMD EPYC).", "PBEsol+U single point, 6 runs (20 atoms, 3×3×3 k-mesh, spin-polarised): 8 to 14 s each on 4 vCPUs (AMD EPYC), summing to 71 s.", "PBEsol+U search for the lowest filling of the orbitals (20 atoms, 3×3×3 k-mesh, spin-polarised, light settings): 7 s on 4 vCPUs (AMD EPYC).", "Together these used 3.6 vCPU-hours."]}}